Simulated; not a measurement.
{"formula": "CaYAgSe2S", "space_group": "Cmcm", "property": "lattice thermal conductivity", "of": {"temperature_K": 300}, "method": {"name": "harmonic phonons by finite displacements in r²SCAN", "program": "Our DFT code for the forces and phonopy 4.13 for the interpolation, with our own scripts for the force constants and sums", "known_error": "In our tests of r²SCAN, 11 of 136 crystals with a measured structure had an imaginary mode, and in 7 crystals whose lowest mode was at 20i to 73i cm⁻¹, VASP's lay within 9 cm⁻¹ of it."}, "notes": ["Wavevectors q are in the reciprocal axes of the conventional cell. After ≡ comes the shortest equivalent one.", "The remaining notes are on the crystal's structure and ground state.", "r²SCAN puts Cu's and Ag's filled d levels too high, so such a compound's gap is typically 0.6 to 1.1 eV too narrow, and can close."], "structure": {"cell": {"a": 4.064, "b": 13.317, "c": 10.394}, "sites": [["Ag", "4c", 0, 0.4796, 0.25], ["Ca", "4c", 0, 0.7457, 0.25], ["Y", "4a", 0, 0, 0], ["Se", "8f", 0, 0.3535, 0.06], ["S", "4c", 0, 0.0934, 0.25]], "relaxed_in": "r²SCAN", "starting_structure": "a calculated one from the Open Quantum Materials Database"}, "values": {"conductivity_W_per_m_K": null}, "ground_state": {"method": "r²SCAN", "program": "our DFT code", "energy_above_hull_meV_per_atom": 73, "magnetic_order": "none"}, "notes_on_the_results": {"notes": ["No conductivity was calculated, since the Boltzmann equation needs every phonon to be real.", "There are imaginary modes at 1 of the 6 wavevectors that were calculated. The lowest calculated mode is 10i cm⁻¹ at the zone-boundary point q = (1, 0, 0) ≡ (0, 1, 0). It has 43% of its kinetic energy on Se, 22% on Y, 19% on Ca and 13% on Ag, and moves the atoms mostly along c. Ca moves furthest. So the crystal would probably distort at 0 K, unless zero-point motion prevents it. Heat can make such a structure stable, which harmonic phonons can't show."]}, "run_times": {"this_property": ["Our DFT code, r²SCAN single point (12 atoms, 96 k-points): 18 s on 4 vCPUs (AMD EPYC).", "Our DFT code, r²SCAN single point, 55 runs: from 10 s (12 atoms, 96 k-points) to 67 s (24 atoms, 48 k-points) on 16 vCPUs, summing to 25 min.", "Our DFT code, r²SCAN DFPT permittivity and Born charges with their ground state (12 atoms, 81 k-points, further k-points of its own for the field's response): 38 s on 16 vCPUs (AMD EPYC).", "phonopy, phonon spectrum and thermal properties from given force constants (12 atoms): 3 s on 4 vCPUs (AMD EPYC).", "phonopy, phonon density of states from given force constants (12 atoms): 2 s on 4 vCPUs (AMD EPYC).", "Together these used 6.8 vCPU-hours."]}}